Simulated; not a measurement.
{"formula": "BaRh3Si2", "space_group": "Imma", "property": "electric field gradients and quadrupole couplings", "method": {"name": "r²SCAN", "program": "dft", "known_error": "In our tests on 74 crystals, 83 quadrupole couplings of various elements lay typically 10% from the measured ones, and within 25% four times in five, though small ones can be far off."}, "notes": ["The gradients are for atoms at rest. Vzz is the tensor's principal value of largest size. A coupling is the size of eQVzz/h, for the isotope's tabulated quadrupole moment Q (Stone, IAEA, INDC(NDS)-0833, 2021). A site's number counts its element's sites in the structure's order."], "caution": "Some of these results are doubtful; see the notes after them.", "values": {"sites": {"Ba": {"Vzz_1e21_V_per_m2": 22.6, "asymmetry": 0.09, "Vzz_axis": "along a (towards a neighbouring Ba)", "isotope": "137Ba", "quadrupole_coupling_size_MHz": 129, "highest_NQR_line_MHz": 64.4}, "Rh1": {"Vzz_1e21_V_per_m2": 2.22, "asymmetry": 0.69}, "Rh2": {"Vzz_1e21_V_per_m2": -4.32, "asymmetry": 0.95}, "Si": {"Vzz_1e21_V_per_m2": -3.08, "asymmetry": 0.71}}}, "structure": {"cell": {"a": 7.026, "b": 10.118, "c": 5.785}, "sites": [["Ba", "4e", 0, 0.25, 0.7236], ["Rh", "4c", 0.25, 0.25, 0.25], ["Rh", "8f", 0.2814, 0, 0], ["Si", "8h", 0, 0.077, 0.2053]], "relaxed_in": "r²SCAN", "starting_structure": "a calculated one, made by putting other elements into a structure from the Materials Project or the Crystallography Open Database and relaxing it with the learned potential PET-OMat"}, "ground_state": {"method": "r²SCAN", "program": "dft", "energy_above_hull_meV_per_atom": 0, "magnetic_order": "none"}, "notes_on_the_results": {"notes": ["At Rh1, Rh2 and Si, a coarser mesh of k-points may change the gradient by up to a quarter, or by 0.04 × 10²¹ V/m² where it is small.", "Where the asymmetry is near 1, Vzz's sign and axis say little.", "The remaining notes are on the crystal's structure and ground state.", "Learned potentials relaxed some other structures of this formula and put them higher, and DFT didn't calculate them, so one may still be lower."]}, "run_times": {"this_property": ["r²SCAN single point with electric field gradients, 2 runs (12 atoms): 10 s (576 k-points) and 20 s (1,152 k-points) on 16 vCPUs (AMD EPYC)."]}}